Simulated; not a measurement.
{"formula": "CsBiGeO4", "space_group": "P2_1/m", "property": "electric field gradients and quadrupole couplings", "method": {"name": "r²SCAN", "program": "dft", "known_error": "In our tests on 74 crystals, 83 quadrupole couplings of various elements lay typically 10% from the measured ones, and within 25% four times in five, though small ones can be far off."}, "notes": ["The gradients are for atoms at rest. Vzz is the tensor's principal value of largest size. A coupling is the size of eQVzz/h, for the isotope's tabulated quadrupole moment Q (Stone, IAEA, INDC(NDS)-0833, 2021, and for Bi arXiv:2503.19488). A site's number counts its element's sites in the structure's order. The gradients are calculated with harder PAW data than usual, which can change the gradients at elements other than Bi by about a tenth.", "Spin–orbit coupling is left out, which can move the gradients at and beside Bi. In our tests it moved some heavy elements' by next to nothing, and Bi's in Bi₂Se₃ by over half.", "The remaining notes are on the crystal's structure and ground state.", "With spin–orbit coupling a gap in r²SCAN is usually too narrow, so it needn't be nearer the real one than the gap without."], "caution": "Some of these results are doubtful; see the notes after them.", "structure": {"cell": {"a": 6.384, "b": 5.88, "c": 7.933, "beta": 108.67}, "sites": [["Cs", "2e", 0.2112, 0.25, 0.4586], ["Bi", "2e", 0.2704, 0.25, 0.9737], ["Ge", "2e", 0.7661, 0.25, 0.8402], ["O", "2e", 0.9071, 0.25, 0.6877], ["O", "2e", 0.9754, 0.25, 0.0529], ["O", "4f", 0.4085, 0.5118, 0.1698]], "relaxed_in": "r²SCAN", "starting_structure": "a calculated one from the Alexandria database"}, "values": {"sites": {"Cs": {"Vzz_1e21_V_per_m2": 7.1, "asymmetry": 0.33, "isotope": "133Cs", "quadrupole_coupling_size_MHz": 0.589, "highest_NQR_line_MHz": 0.125}, "Bi": {"Vzz_1e21_V_per_m2": -41.2, "asymmetry": 0.05, "Vzz_axis": "at 40° to its shortest bond (to O)", "isotope": "209Bi", "quadrupole_coupling_size_MHz": 420, "highest_NQR_line_MHz": 70.0}, "Ge": {"Vzz_1e21_V_per_m2": -7.13, "asymmetry": 0.09, "isotope": "73Ge", "quadrupole_coupling_size_MHz": 33.8, "highest_NQR_line_MHz": 5.63}, "O1": {"Vzz_1e21_V_per_m2": 8.88, "asymmetry": 0.33, "isotope": "17O", "quadrupole_coupling_size_MHz": 5.5, "highest_NQR_line_MHz": 1.62}, "O2": {"Vzz_1e21_V_per_m2": -7.32, "asymmetry": 0.84, "isotope": "17O", "quadrupole_coupling_size_MHz": 4.53, "highest_NQR_line_MHz": 1.23}, "O3": {"Vzz_1e21_V_per_m2": 8.06, "asymmetry": 0.81, "isotope": "17O", "quadrupole_coupling_size_MHz": 4.99, "highest_NQR_line_MHz": 1.36}}}, "ground_state": {"method": "r²SCAN", "program": "dft", "energy_above_hull_meV_per_atom": 24, "magnetic_order": "none"}, "notes_on_the_results": {"notes": ["By Löwdin's projections, Bi's p orbital along the axis of Vzz holds 0.63 electrons, and the two across it 0.49 each on average. These counts move charge from anions to cations, so they compare only between sites with like neighbours, and to about 0.03 electron. In our tests an imbalance of under 0.2 electron followed the gradient poorly.", "Where the asymmetry is near 1, Vzz's sign and axis say little.", "The remaining notes are on the crystal's structure and ground state.", "Without spin–orbit coupling, a wide gap in r²SCAN of an oxide of Bi is typically within about 10% of the measured edge of absorption."]}, "run_times": {"this_property": ["r²SCAN single point with electric field gradients (14 atoms, 150 k-points, 800 eV cutoff): 30 s on 16 vCPUs (Intel Xeon).", "r²SCAN single point (14 atoms, 150 k-points): 12 s on 16 vCPUs (Intel Xeon).", "Together these used 11 vCPU-minutes."]}}